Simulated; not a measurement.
{"formula": "SrLa2MgRu", "space_group": "P4/mmm", "property": "Bader charges", "method": {"name": "r²SCAN, with Bader's analysis of the density", "program": "our DFT code", "known_error": "In our tests on over 100 crystals, our DFT code's and VASP's mean charges of an element differed by 0.01 e in the median, and by about 0.3 e at most, in perchlorates, where our DFT code's match a calculation with all the electrons."}, "notes": ["A Bader charge is not an oxidation state: in a salt it's usually smaller, and in an alloy it also counts how the atoms share the space.", "Our own script averages the atoms' charges, and gives any maximum of the density on a bond between two like atoms of a non-metal or metalloid to those atoms.", "Electrons between the atoms, as in an electride, count as an atom's unless the density has a maximum there."], "values": {"mean_charges_e": {"Sr": 0.92, "La": 0.68, "Mg": 0.8, "Ru": -2.94}, "mean_basin_volumes_Å3": {"Sr": 29.2, "La": 33.5, "Mg": 19.7, "Ru": 48.4}, "electrons_outside_the_atoms_per_formula_unit": 0.14}, "structure": {"cell": {"a": 5.436, "c": 5.626}, "sites": [["Sr", "1a", 0, 0, 0], ["La", "2e", 0, 0.5, 0.5], ["Mg", "1c", 0.5, 0.5, 0], ["Ru", "1d", 0.5, 0.5, 0.5]], "relaxed_in": "r²SCAN", "starting_structure": "a calculated one from the Alexandria database"}, "ground_state": {"method": "r²SCAN", "program": "our DFT code", "energy_above_hull_meV_per_atom": 78, "magnetic_order": "none"}, "notes_on_the_results": {"notes": ["The density has maxima away from the nuclei, whose 0.14 electrons per formula unit belong to no atom."]}, "run_times": {"this_property": ["Our DFT code, r²SCAN single point with Bader charges (5 atoms, 588 k-points): 18 s on 4 vCPUs (AMD EPYC)."]}}